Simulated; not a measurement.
{"formula": "Fr2MoBr6", "space_group": "Fm-3m", "property": "electric field gradients and quadrupole couplings", "method": {"name": "r²SCAN+U+rVV10 (U = 2.7 eV on Mo)", "program": "dft", "known_error": "In our tests on 74 crystals, none a known magnet or with a U, 83 quadrupole couplings lay typically 10% from the measured ones, but small ones can be far off, and in four salts with nearly degenerate d orbitals Fe's Mössbauer splittings were mostly 1.6 to 3 times too large."}, "notes": ["The gradients are for atoms at rest. Vzz is the tensor's principal value of largest size. A coupling is the size of eQVzz/h, for the isotope's tabulated quadrupole moment Q (Stone, IAEA, INDC(NDS)-0833, 2021).", "We haven't compared a gradient at Fr with measurement, so the known error doesn't cover it.", "The gradients are those of the magnetic state, whose order, uneven filling of the orbitals or slight distortion can give a site a gradient or an asymmetry that the structure's symmetry forbids. Where it makes a site's atoms differ, the largest is given. An NQR line leaves out the hyperfine field of that order, which would split it.", "The values leave out spin–orbit coupling.", "The remaining notes are on the crystal's structure and ground state.", "Nearly all the compounds of Fr from which the hull is built are copies of like elements' compounds, so a missing competing phase is likelier than usual.", "r²SCAN+U+rVV10 can choose the wrong magnetic order, or give one to a crystal that really has none."], "caution": "The crystal's structure or ground state is in some doubt; see the notes after the results.", "structure": {"cell": {"a": 10.79}, "sites": [["Fr", "8c", 0.25, 0.25, 0.25], ["Mo", "4a", 0, 0, 0], ["Br", "24e", 0.2377, 0, 0]], "relaxed_in": "r²SCAN+U+rVV10 (U = 2.7 eV on Mo)", "starting_structure": "a guess, made by putting other elements into another crystal's structure, with its cell estimated from like compounds, by learned potentials and a fit to DFT's volumes"}, "values": {"sites": {"Fr": {"Vzz_1e21_V_per_m2": 3.14, "asymmetry": 0.0}, "Mo": {"Vzz_1e21_V_per_m2": 14.7, "asymmetry": 0.0, "isotope": "95Mo", "quadrupole_coupling_size_MHz": 7.84, "highest_NQR_line_MHz": 2.35}, "Br": {"Vzz_1e21_V_per_m2": 26.1, "asymmetry": 0.32, "Vzz_axis": "along ⟨100⟩ (towards a neighbouring Mo)", "isotope": "79Br", "quadrupole_coupling_size_MHz": 195, "highest_NQR_line_MHz": 99.3}}}, "ground_state": {"method": "r²SCAN+U+rVV10", "program": "dft", "energy_above_hull_meV_per_atom": 1, "magnetic_order": "ferromagnetic", "kind_of_order_is_decided_in_this_method": false}, "notes_on_the_results": {"notes": ["By Löwdin's projections, Br's p orbital along the axis of Vzz holds 1.65 electrons, and the two across it 1.90 each on average. These counts move charge from anions to cations, so they compare only between sites with like neighbours, and to about 0.03 electron. In our tests such counts followed large changes of a gradient, but not always those of about 10%.", "The remaining notes are on the crystal's structure and ground state.", "The magnetic order is undecided, since the lowest states are too close to rank with confidence. The spins lie 7.6 Å or more apart and hardly couple, so they would be paramagnetic at all but the lowest temperatures.", "The gap depends on the order: in r²SCAN+U+rVV10 and on the same k-points, another state, with opposed spins and no net moment, has a gap that is 0.16 eV wider.", "The electrons with a U may settle in several states, and this is the lowest that a search found in this cell.", "The gap in r²SCAN+U+rVV10 may be too narrow, but a U on Mo or W can also open a gap in a crystal that is really a metal."]}, "run_times": {"this_property": ["r²SCAN+U+rVV10 single point with electric field gradients (9 atoms, 128 k-points, spin-polarised): 71 s on 4 vCPUs (Intel Xeon).", "r²SCAN+U+rVV10 single point (9 atoms, 128 k-points, spin-polarised): 77 s on 4 vCPUs (Intel Xeon).", "Together these used 9.9 vCPU-minutes."]}}